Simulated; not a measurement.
{"formula": "Pd4S0.25Se0.75", "space_group": "P-42_1c", "property": "random alloy", "of": {"alloy": "Pd4S1-xSex", "x": 0.75}, "method": {"name": "r²SCAN on a special quasirandom cell of 80 atoms, at 0 K and without the entropy of mixing", "program": "The DFT code, and icet 4.0 for the arrangement", "known_error": "We have no test on such alloys, and in our tests on eight alloys of two metals, the mixing energy missed the measured or fitted one by 17 meV per atom on average, and by 48 in Cu–Au."}, "notes": ["In our tests two codes' mixing energies differed by up to 1.3 meV per atom, which here would be 0.03 eV in the interaction parameter.", "Neither end member was found to have moments, and the cell was calculated without spin.", "The cell holds only 4 S atoms, so it is a rough stand-in for a random alloy.", "The distances are means over each shared site's 8 nearest atoms."], "values": {"mixing_energy_meV_per_atom": 1.8, "interaction_parameter_eV_per_shared_site": 0.048, "formation_energy_eV_per_atom": -0.183, "density_g_per_cm3": 10.5, "volume_Å3_per_atom": 15.58, "volume_above_vegards_law_percent": 0.0, "mean_nearest_neighbour_distances_Å": {"Pd–S": 2.42, "Pd–Se": 2.49}}, "structure": {"cell": {"a": 5.24, "c": 5.675}, "sites": [["Pd", "8e", 0.1338, 0.2677, 0.3433], [{"S": 0.25, "Se": 0.75}, "2a", 0, 0, 0]], "relaxed_in": "r²SCAN", "starting_structure": "one between the relaxed Pd4S and Pd4Se, both begun in the structure of Pd4S, which is a calculated one from the Materials Project"}, "ground_state": {"method": "r²SCAN", "program": "dft", "energy_above_hull_meV_per_atom": 2}, "notes_on_the_results": {"notes": ["The mixing energy takes the end members on the cell's own k-points, and would be 1.7 meV per atom with them on their usual meshes. In our tests on small cells of metals, the k-points left errors of up to 4 meV per atom in the mixing energy.", "The structure is the supercell's average, in Pd4S's symmetry, and the atoms lie up to 0.09 Å from its sites. A learned potential took the relaxation's first steps, and DFT finished it.", "The formation energy is relative to fcc Pd (ferromagnetic in r²SCAN, unlike the real metal; the moments lower that metal by about 10 meV per Pd atom), trigonal Se and orthorhombic S₈."]}, "run_times": {"this_property": ["r²SCAN single point, 5 runs (10 atoms): from 14 s (64 k-points, spin-polarised) to 34 s (588 k-points) on 4 vCPUs, summing to 1.9 min.", "r²SCAN relaxation (10 atoms, 250 k-points, 5 steps): 36 s on 4 vCPUs (Intel Xeon).", "r²SCAN single point with band energies (10 atoms, 288 k-points, bands at 153 k-points): 13 s on 16 vCPUs (AMD EPYC).", "The learned potential PET-MAD, first guess at the structure, which DFT may not use (10 atoms): 11 s on 4 vCPUs (AMD EPYC).", "r²SCAN single point, 5 runs (10 atoms): from 11 s (192 k-points, light settings) to 29 s (588 k-points) on 4 vCPUs (AMD EPYC), summing to 92 s.", "r²SCAN single point, 3 runs: from 47 s (10 atoms, 960 k-points) to 8.3 min (80 atoms, 120 k-points) on 16 vCPUs (AMD EPYC), summing to 10 min.", "r²SCAN relaxation (10 atoms, 250 k-points, 6 steps): 30 s on 4 vCPUs (AMD EPYC).", "r²SCAN relaxation (80 atoms, 48 k-points, 4 steps): 5.5 min on 16 vCPUs (AMD EPYC).", "r²SCAN single point with band energies (10 atoms, 288 k-points, bands at 153 k-points): 17 s on 16 vCPUs (AMD EPYC).", "The learned potential PET-MAD, relaxations of the shaken end members, with the choice of their supercell, 2 runs: 65 s (80 atoms) and 76 s (120 atoms) on 4 vCPUs (AMD EPYC).", "HSE06 single point with band energies, 2 runs (10 atoms, bands at 6 k-points): 31 s (108 k-points) and 44 s (5×5×5 k-mesh) on 16 vCPUs (AMD EPYC).", "icet and the learned potential PET-MAD, search for a special quasirandom structure, and its relaxation to start DFT from (80 atoms): 33 s on 4 vCPUs (AMD EPYC).", "Together these used 5.1 vCPU-hours.", "Its runs, timed or not, include those on its pure end members."]}}